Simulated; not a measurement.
{"formula": "Hf", "space_group": "P6/mmm", "property": "dilute substitutional solute", "of": {"solute": "Au"}, "method": {"name": "r²SCAN supercell, relaxed in a fixed cell and corrected for its strain", "program": "dft", "known_error": "In pure non-magnetic metals, plain r²SCAN missed 22 measured heats of solution by 0.13 eV on average and up to 0.5, 32 changes of volume by 0.6 Å³ and up to 3.8, with transition metals' the worst, and 18 bindings with a vacancy by 0.07 eV and up to 0.2, and all three heats at saturation were 0.3 to 0.7 eV too high."}, "notes": ["One atom of Au took the place of one of Hf in a supercell of 48 atoms that repeats every 9.9 Å, and the atoms were relaxed in the fixed cell. Each of two unlike sites was calculated.", "An element's sites are numbered in the order in which the structure lists them.", "The values leave out spin–orbit coupling."], "values": {"replaces": "Hf", "site": ["Hf", "2d", "1/3", "2/3", 0.5], "heat_of_solution_from_its_element_eV": -0.58, "the_same_with_the_replaced_atom_put_in_its_reference_form_eV": -0.62, "heat_of_solution_at_saturation_eV": null, "change_of_volume_Å3_per_solute_atom": -3.5}, "structure": {"cell": {"a": 4.974, "c": 3.089}, "sites": [["Hf", "1a", 0, 0, 0], ["Hf", "2d", "1/3", "2/3", 0.5]], "relaxed_in": "r²SCAN", "starting_structure": "a calculated one from the Open Quantum Materials Database"}, "ground_state": {"method": "r²SCAN", "program": "dft", "energy_above_hull_meV_per_atom": 34, "magnetic_order": "none"}, "notes_on_the_results": {"notes": ["Its heat of solution on Hf2 is −0.58 eV, counted from fcc Au (space group Fm-3m), so dissolving it gives off heat. The heat would be 0.45 eV on Hf1. At saturation the heat on Hf2 is 0.80 eV, with a chemical potential, counted from the element at 0 K, of −1.38 eV for Au, in equilibrium with elemental Hf and solid Hf₂Au from the Materials Project. The higher the heat at saturation, the less dissolves. The host lies 34 meV per atom above the reference form of its element. The replaced atom is counted as joining the host itself, but the solute's chemical potential at saturation is the one beside that form, so where a compound sets it, that heat is lower than it would be beside the host. The heat at saturation isn't settled for this form of the host, and is only for information.", "With the Au on Hf2, relaxing moves the nearest atoms: 11 Hf by between 0.11 Å inwards and 0.02 Å outwards. The Au stays on the site, and as nearest neighbours has 11 Hf at 2.79 to 3.28 Å. By the cell's stress and the host's bulk modulus, each atom of Au would shrink the crystal by 3.5 Å³, or 16% of a mean atom's volume. This state has no moments, and no run started with one on the solute.", "On Hf1 the Au would change the volume by −9.4 Å³, and has 14 Hf at 3.10 to 3.25 Å.", "No site between the atoms was calculated. Each cell was relaxed again after the Au had been pushed 0.3 Å off its place, so that no symmetry could hold it. That gained no more than 0.02 eV. A lower form may still have been missed. Zero-point motion and the entropy of vibrations are left out.", "The remaining notes are on the crystal's structure and ground state.", "Another structure of this formula, a measured one (COD 1539076) in space group P6_3/mmc, lies 34 meV per atom below the crystal."]}, "run_times": {"this_property": ["Choice of a supercell: 5 s on 16 vCPUs (AMD EPYC).", "r²SCAN single point (3 atoms, 2,880 k-points): 15 s on 4 vCPUs (AMD EPYC).", "r²SCAN single point, 2 runs (3 atoms, 2,880 k-points): 10 s each on 4 vCPUs (AMD EPYC).", "r²SCAN single point, 2 runs (48 atoms, 180 k-points): 2.5 to 2.6 min each on 16 vCPUs (AMD EPYC).", "r²SCAN relaxation in a fixed cell, 6 runs (48 atoms, 3×3×3 k-mesh): from 29 s (4 steps) to 4.3 min (5 steps) on 16 vCPUs (AMD EPYC), summing to 11 min.", "Together these used 4.4 vCPU-hours.", "Its runs, timed or not, include those on the perfect crystal, but not any shared ones behind its elements' energies and its competing phases."]}}